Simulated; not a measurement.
{"formula": "Au3GeP7", "space_group": "P2_1/m", "property": "relaxed structure and formation energy", "method": {"name": "r²SCAN", "program": "our DFT code", "known_error": "On compounds other than oxides and halides in our tests, it missed measured formation enthalpies by 0.06 eV per atom and volumes by 1.6% on average. Its competing phases and elements may have used any of our builds. Put on one zero, their energies agreed within 0.13 meV per atom in nine of ten, but about one magnetic run in fifty ended in another state."}, "notes": ["A learned potential took the relaxation's first steps, and DFT finished it. No distortion of lower symmetry was looked for, except any that an order of spins or orbitals brings, so the crystal may be unstable against one.", "The values with spin–orbit coupling rest on a further run, with no atom moved. All the others leave it out. In our tests on six compounds, our DFT code and VASP differed by 0.01 eV per atom on average in the coupling's effect on the formation energy.", "The hull is built from a list of measured and predicted phases of these elements, in the same method. Most of those were relaxed by a learned potential and then loosely by DFT, which in a few left the potential's cell as it was.", "In our tests the cohesive energies of 22 transition metals missed by 0.4 eV per atom on average, and a compound carries its elements' errors in proportion.", "The states at the Fermi level are averaged over about 0.1 eV.", "A label such as Au1 counts that element's sites, in the structure's order.", "The formation energy is relative to fcc Au, diamond Ge and black P (measured enthalpies usually start from red P or else from white P, which lies higher).", "Our list of phases has no other structure of this formula, so none was compared."], "values": {"formation_energy_eV_per_atom": -0.105, "energy_above_hull_meV_per_atom": 23, "cohesive_energy_eV_per_atom": 3.55, "band_gap_eV": 0.0, "states_at_fermi_level_per_eV_per_atom": 0.07, "unenhanced_sommerfeld_coefficient_mJ_per_K2_per_mol_of_atoms": 0.17, "density_g_per_cm3": 7.14, "volume_Å3_per_atom": 18.62, "magnetic_order": "none", "formation_energy_with_spin_orbit_eV_per_atom": -0.115, "band_gap_with_spin_orbit_eV": 0.0, "states_at_fermi_level_with_spin_orbit_per_eV_per_atom": 0.07, "dimensions_of_bonding": 3, "is_polar": false, "nearest_neighbours_Å": {"P–P": 2.19, "Au–P": 2.41, "Ge–P": 2.48}, "neighbours": {"Au1": "3 P (2 at 2.45 and 1 at 2.54 Å), 1 Ge at 2.66 Å and 2 Au at 2.84 Å", "Au2": "3 P (1 at 2.41, 1 at 2.45 and 1 at 2.49 Å), 1 Ge at 2.75 Å and 2 Au at 2.84 and 3.13 Å", "Ge": "3 P (2 at 2.48 and 1 at 2.53 Å) and 3 Au (1 at 2.66 and 2 at 2.75 Å)", "P1 and P3": "2 P at 2.20 Å (98 to 115° apart), 1 Ge at 2.48 to 2.53 Å and 1 Au at 2.45 to 2.54 Å", "P2": "3 P (1 at 2.19 and 2 at 2.20 Å) and 1 Au at 2.49 Å", "P4": "2 P at 2.19 and 2.20 Å and 2 Au at 2.41 and 2.45 Å"}, "lowest_mixture_of_other_formulas": [{"formula": "Au2P3", "space_group": "C2/m", "share_of_atoms": 0.374, "formation_energy_eV_per_atom": -0.166, "structure_is_from": "the Materials Project"}, {"formula": "AuP10", "space_group": "P-1", "share_of_atoms": 0.353, "formation_energy_eV_per_atom": -0.045, "structure_is_by_analogy": true}, {"formula": "AuGeP", "space_group": "Cc", "share_of_atoms": 0.273, "formation_energy_eV_per_atom": -0.181, "structure_is_from": "our own calculations"}], "energy_above_that_mixture_meV_per_atom": 23}, "structure": {"cell": {"a": 6.237, "b": 10.892, "c": 6.345, "beta": 108.16}, "sites": [["Au", "2e", 0.0674, 0.25, 0.3053], ["Au", "4f", 0.3122, 0.6064, 0.6904], ["Ge", "2e", 0.6956, 0.25, 0.9557], ["P", "2e", 0.2861, 0.25, 0.7163], ["P", "4f", 0.1686, 0.0794, 0.831], ["P", "4f", 0.2014, 0.5962, 0.2854], ["P", "4f", 0.283, 0.0884, 0.1944]], "relaxed_in": "r²SCAN", "before_relaxation": {"source": "a guess, made by putting other elements into another crystal's structure, and relaxing or resizing it with learned potentials", "space_group": "P2_1/m", "cell": {"a": 6.259, "b": 10.822, "c": 6.364, "beta": 108.71}, "sites": [["Au", "2e", 0.0781, 0.25, 0.3097], ["Au", "4f", 0.3065, 0.6091, 0.6955], ["Ge", "2e", 0.6978, 0.25, 0.9498], ["P", "2e", 0.2863, 0.25, 0.7201], ["P", "4f", 0.1697, 0.0781, 0.835], ["P", "4f", 0.1989, 0.596, 0.2866], ["P", "4f", 0.2866, 0.0877, 0.1967]]}}, "notes_on_the_results": {"notes": ["Through its 3 P, Au1 shares corners with 2 Au (Au–P–Au 118°) and 1 Ge. Through its 3 P, Au2 shares corners with 1 Au (Au–P–Au 118°) and 1 Ge. Through its 3 P, Ge shares corners with 3 Au.", "The relaxed crystal is itself among the listed phases, one built by analogy with a form of Au₃SnP₇.", "No moments survive from a start with parallel spins.", "It has no gap, as the valence and conduction bands overlap, by at least 0.36 eV.", "With spin–orbit coupling it has no gap, as the valence and conduction bands overlap by at least 0.30 eV. Without it there is none, as they overlap by at least 0.36 eV. The two overlaps come from different k-points, so a change in them needn't all be the coupling's."]}, "run_times": {"relaxation_and_ground_state": ["The learned potential PET-MAD, first guess at the structure, which DFT may not use (22 atoms): 14 s on 4 vCPUs (Intel Xeon).", "Our DFT code, r²SCAN single point, 4 runs (22 atoms): from 8 s (90 k-points, light settings) to 27 s (256 k-points) on 16 vCPUs (AMD EPYC), summing to 63 s.", "Our DFT code, r²SCAN relaxation, 2 runs (22 atoms): 18 s (48 k-points, 6 steps) and 22 s (108 k-points, 5 steps) on 16 vCPUs (AMD EPYC).", "Our DFT code, r²SCAN single point with band energies, 3 runs (22 atoms, 126 k-points): from 15 s (bands at 22 k-points) to 45 s (bands at 200 k-points) on 16 vCPUs (AMD EPYC), summing to 77 s.", "Our DFT code, r²SCAN single point with density of states (22 atoms, 48 k-points, 384-point k-mesh for the density of states): 25 s on 16 vCPUs (AMD EPYC).", "Our DFT code, r²SCAN+SOC single point with density of states (22 atoms, 48 k-points, 384-point k-mesh for the density of states): 95 s on 16 vCPUs (AMD EPYC).", "Our DFT code, r²SCAN+SOC single point with band energies (22 atoms, 48 k-points, bands at 16 k-points): 35 s on 16 vCPUs (AMD EPYC).", "Together these used 90 vCPU-minutes."]}}